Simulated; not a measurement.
{"formula": "Na2WO4", "space_group": "Fd-3m", "property": "the electronic and static permittivities, Born charges and optical vibrations at Γ", "method": {"name": "the dielectric response, starting from the crystal as relaxed in revPBE", "program": "our DFT code", "run_in": "revPBE", "as_run": ["Our DFT code calculated the response to a field and the vibrations at Γ by perturbation theory in revPBE, for the relaxed crystal."], "by_quantity": ["birefringence: revPBE, of the electrons alone, at long wavelengths; in size", "refractive index: revPBE, of the electrons alone, at long wavelengths"], "in_general": "Perturbation theory gives the electronic permittivity and, except in most magnets, the Born charges. Where it can't take the ground state's functional, another stands in. Harmonic vibrations give the ions' part. Against measurements, r²SCAN's electronic permittivity was typically 5% off (HSE06's 2%), at worst 31% high or 66% low, and the top frequency 3%. Across 120 crystals, r²SCAN's static permittivity was typically 4% off below 20, and 21% above. Our DFT code gives the electrons' response and force constants. A repeat uses VASP. Our own scripts take slopes where runs give only forces or Berry phases, impose symmetry and sum rules, find the modes, and apply Gonze and Lee's formulas."}, "notes": ["Our DFT code calculated the response to a field and the vibrations at Γ by perturbation theory in revPBE, for the relaxed crystal."], "structure": {"origin_choice": 2, "cell": {"a": 9.393}, "sites": [["Na", "16c", 0, 0, 0], ["W", "8b", 0.375, 0.375, 0.375], ["O", "32e", 0.2642, 0.2642, 0.2642]], "relaxed_in": "revPBE", "starting_structure": "a measured one from the Crystallography Open Database"}, "values": {"electronic_permittivity": 2.7, "static_permittivity": 7.1, "refractive_index": 1.644, "birefringence": 0, "lowest_optical_vibration_at_Γ_in_cm⁻¹": 80, "highest_vibration_at_Γ_without_the_longitudinal_shift_in_cm⁻¹": 895, "highest_vibration_at_Γ_with_the_longitudinal_shift_in_cm⁻¹": 895}, "notes_on_the_results": {"notes": ["Electronic permittivity ε∞, with the ions held: 2.70. Well below the gap and above the vibrations, the mean gives a refractive index of 1.644.", "Born charges in e, as means over directions: Na +1.27 (principal values +0.79, +1.50 and +1.50), W +3.10, O −1.41 (principal values −2.52, −0.85 and −0.85).", "Static permittivity, with the ions free and the cell held: 7.08. Of the 4.38 that the ions add to the mean, 2.42 comes from the vibration at 140 cm⁻¹ (kinetic energy 84% Na and 14% W), 0.93 from that at 191 cm⁻¹ (98% Na) and 0.58 from that at 282 cm⁻¹ (87% O and 10% W). The polar vibrations' mean frequency, weighted by what each adds and taken over inverse squares, is 167 cm⁻¹.", "Optical vibrations at Γ, without the longitudinal shift, in cm⁻¹: 80 (×3), 105 (×3), 140* (×3), 154 (×3), 166 (×2), 191* (×3), 204 (×3), 259, 282* (×3), 301 (×2), 360 (×3), 364 (×2), 775 (×3), 791* (×3), 890, 895. Those marked * are infrared-active. The lowest one's kinetic energy is 81% W and 19% O, and the highest one's 100% O. With the field that a long polar wave brings, the polar vibrations reach 857 cm⁻¹ at most, so the highest frequency is still the 895 of one that isn't polar."]}, "run_times": {"this_calculation": ["Our DFT code, revPBE DFPT Γ-point phonons, permittivity and Born charges with their ground state (14 atoms, 4×4×4 k-mesh): 66 s on 4 vCPUs (AMD EPYC)."]}}